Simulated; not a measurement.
{"formula": "Y2RuZn", "space_group": "P4/mmm", "property": "surface energy and work function", "of": {"face": "(1 0 2)", "termination": "Y, with RuZn at 0.08 Å beneath it as cut"}, "method": {"name": "r²SCAN on a slab", "program": "dft", "known_error": "In our r²SCAN tests, work functions were 0.2 eV too low on average and up to 0.7 (37 faces of 16 crystals), and five elements' mean surface energies within 21% of measurement; compounds' are untested."}, "notes": ["The surface stress is rough: in our test on one face of a metal, it went from 0.8 to 1.9 N/m with the mesh and the thickness.", "The slab is bare and stoichiometric. A learned potential (PET-OMat) chose its cut and starting positions, from which r²SCAN relaxed it, with its middle held. A reconstruction may have been missed, and no other thickness was tried."], "caution": "The crystal's structure or ground state is in some doubt; see the notes after the results.", "values": {"surface_energy_J_per_m2": 1.26, "work_function_eV": 3.25, "tensile_surface_stress_averaged_over_directions_N_per_m": 1.4, "outer_atoms_move_out_from_slab_middle_A": {"Y": 0.21}}, "structure": {"cell": {"a": 3.468, "c": 7.038}, "sites": [["Y", "2g", 0, 0, 0.233], ["Ru", "1c", 0.5, 0.5, 0], ["Zn", "1d", 0.5, 0.5, 0.5]], "relaxed_in": "r²SCAN", "starting_structure": "a calculated one from the Open Quantum Materials Database", "slab": {"atoms": 24, "thickness_A": 14.8, "surface_cell": {"a": 3.47, "b": 9.88, "gamma": 90.0}}}, "ground_state": {"method": "r²SCAN", "program": "dft", "energy_above_hull_meV_per_atom": 0, "magnetic_order": "none"}, "notes_on_the_results": {"notes": ["The cut breaks 11.7 Y–Ru (2.95 Å), 11.7 Y–Zn (3.09 Å), 8.8 Y–Y (3.28 to 3.47 Å), 5.8 Ru–Zn (3.52 Å) and 2.9 Ru–Ru (3.47 Å) bonds per nm², for the two new faces together.", "The remaining notes are on the crystal's structure and ground state.", "Learned potentials relaxed some other structures of this formula and put them higher, and DFT didn't calculate them, so one may still be lower."]}, "run_times": {"this_property": ["The learned potential PET-OMat, first guess at the structure, which DFT may not use (4 atoms): 5 s on 4 vCPUs (AMD EPYC).", "The learned potential PET-OMat, screening and relaxations of candidate slabs, 3 runs (at most 112 atoms): from 30 s (1 face) to 2.6 min (14 faces) on 16 vCPUs (AMD EPYC), summing to 3.7 min.", "r²SCAN relaxation in a fixed cell (8 atoms, 121 k-points, cell with vacuum, 4 steps): 33 s on 4 vCPUs (Intel Xeon).", "r²SCAN relaxation in a fixed cell, 3 runs (cell with vacuum): from 20 s (24 atoms, 44 k-points, 5 steps) to 53 s (40 atoms, 33 k-points, 4 steps) on 16 vCPUs, summing to 2.0 min.", "r²SCAN single point, 5 runs: from 28 s (4 atoms, 2,560 k-points) to 71 s (8 atoms, 1,216 k-points) on 4 vCPUs (Intel Xeon), summing to 4.6 min.", "r²SCAN single point, 3 runs (cell with vacuum): from 23 s (20 atoms, 128 k-points) to 61 s (40 atoms, 64 k-points) on 16 vCPUs, summing to 2.0 min.", "Together these used 2.4 vCPU-hours.", "These runs were for 4 cuts of its faces together."]}}